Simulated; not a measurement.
{"formula": "C5H12MnN2O9", "space_group": "P-1", "property": "magnetic ground state among collinear orders", "method": {"name": "r²SCAN+U+rVV10 (U = 1.7 eV on Mn)", "program": "dft", "known_error": "On oxides and halides with a U in our tests, it told rightly whether a magnet has a net moment or is an antiferromagnet in 158 of 184, missed measured ordered moments by 0.3 μB on average, and gave an order to 10 of 11 that really have none. Its competing phases and elements may have used one too. Put on one zero, their energies agreed within 0.13 meV per atom in nine of ten, but about one magnetic run in fifty ended in another state."}, "notes": ["The moments are spins alone, and a site's is that within a sphere whose radius is about 0.4 of its atom's shortest bond.", "A label such as Mn1 counts that element's sites, in the structure's order.", "In our tests on oxides of divalent Mn or Ni, the gap in r²SCAN with a U was mostly too narrow, by up to 1.8 eV."], "caution": "Some of these results are doubtful; see the notes after them.", "values": {"magnetic_order": "ferrimagnetic", "kind_of_order_is_decided_in_this_method": false, "net_moment_μB_per_formula_unit": 0.0, "site_moments_μB": {"Mn1": 4.3, "Mn2": -4.27}, "list_of_orders": [{"order": "spins opposed in none of the Mn1–Mn2 pairs at 6.17 Å, none of the Mn1–Mn1 pairs at 7.04 Å and all at 7.21 Å", "energy_meV_per_magnetic_atom": -0.2}, {"order": "spins opposed in all of the Mn1–Mn2 pairs at 6.17 Å, all of the Mn1–Mn1 pairs at 7.04 Å and all at 7.21 Å", "energy_meV_per_magnetic_atom": -0.2}, {"order": "the ground state's order (spins opposed in all of the Mn1–Mn2 pairs at 6.17 Å, none of the Mn1–Mn1 pairs at 7.04 Å and none at 7.21 Å)", "energy_meV_per_magnetic_atom": -0.2}, {"order": "parallel spins", "energy_meV_per_magnetic_atom": 0}]}, "structure": {"cell": {"a": 7.214, "b": 7.044, "c": 11.92, "alpha": 104.99, "beta": 92.92, "gamma": 112.78}, "sites": [["N", "2i", 0.2004, 0.2746, 0.6711], ["N", "2i", 0.2369, 0.3182, 0.5712], ["H", "2i", 0.0762, 0.7269, 0.8138], ["H", "2i", 0.1478, 0.6848, 0.9294], ["H", "2i", 0.2621, 0.8564, 0.4535], ["H", "2i", 0.2437, 0.4262, 0.9364], ["H", "2i", 0.3229, 0.2937, 0.729], ["H", "2i", 0.3453, 0.5861, 0.0615], ["H", "2i", 0.3502, 0.0991, 0.1281], ["H", "2i", 0.3297, 0.5198, 0.2403], ["H", "2i", 0.3258, 0.7714, 0.6172], ["H", "2i", 0.3752, 0.7514, 0.2344], ["H", "2i", 0.4523, 0.2645, 0.0556], ["H", "2i", 0.4363, 0.1096, 0.3475], ["Mn", "1a", 0, 0, 0], ["Mn", "1h", 0.5, 0.5, 0.5], ["C", "2i", -0.0013, 0.1999, 0.6765], ["C", "2i", 0.0557, 0.2719, 0.5091], ["C", "2i", 0.0569, 0.3081, 0.3914], ["C", "2i", 0.0795, 0.8651, 0.2215], ["C", "2i", 0.1006, 0.8046, 0.4276], ["O", "2i", 0.0496, 0.1517, 0.8602], ["O", "2i", 0.0475, 0.7231, 0.8934], ["O", "2i", 0.1096, 0.7423, 0.6717], ["O", "2i", 0.231, 0.3879, 0.3624], ["O", "2i", 0.2697, 0.9343, 0.223], ["O", "2i", 0.3181, 0.5796, 0.9785], ["O", "2i", 0.3232, 0.1726, 0.0744], ["O", "2i", 0.4229, 0.6364, 0.2137], ["O", "2i", 0.4544, 0.7882, 0.5865]], "relaxed_in": "r²SCAN+U+rVV10 (U = 1.7 eV on Mn)", "starting_structure": "a measured one from the Crystallography Open Database"}, "ground_state": {"method": "r²SCAN+U+rVV10", "program": "dft", "energy_above_hull_meV_per_atom": 111}, "notes_on_the_results": {"notes": ["By their coarse meshes of k-points, the list's energies can be several meV off.", "The lowest orders that were compared lie within 1 meV per magnetic atom of each other, so in this method the crystal would order only below about 10 K, if at all, unless other pairs of spins couple more strongly.", "Its volume ends 7% smaller than in the measured structure from which it began. The calculation leaves out thermal and zero-point expansion.", "The magnetic order is undecided, since the lowest states are too close to rank with confidence. One of them has a net moment of 5.0 μB per formula unit, and the values are for another. Its opposed Mn moments are equal, as in an antiferromagnet, and it counts as ferrimagnetic only because no symmetry relates their sites. Spins are opposed in all of the Mn1–Mn2 pairs at 6.17 Å and in none of the Mn1–Mn1 pairs at 7.04 Å.", "This is the lowest state found from 12 collinear starts. The list's distances and energies, per Mn, are from rougher runs with fewer k-points, on the structure relaxed from parallel spins. With the full k-points, and relaxed only where that promised a gain, this state lies 0.2 meV per Mn below parallel spins. Relaxing this order promised next to no gain, so its structure is the one to which the parallel start relaxed. In the rougher runs, an opposed order at −0.2 meV per Mn has a gap in r²SCAN+U+rVV10 that is 0.09 eV wider than parallel spins'. The list leaves out further states, from −0.2 up."]}}